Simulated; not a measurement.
{"formula": "Na2HgPb", "space_group": "F-43m", "property": "orbital make-up of the electronic states", "method": {"name": "r²SCAN, with Löwdin's projections of the states", "program": "our DFT code", "known_error": "In our tests on 61 crystals, our DFT code and VASP agreed within 0.05 eV on a centre and 1 point on a share nine times in ten, but another choice of orbitals often changes a share by 10 to 60% of itself, and typically moves a centre by 0.1 eV, or by 0.3 for an early metal's d and 0.7 for a metal's p."}, "notes": ["Our DFT code projects the states on free atoms' orbitals, made orthogonal by Löwdin's method, and our own script averages over energy, so counts and shares are approximate.", "A shell's centre is the mean energy of the middle 80% of its filled states, over all its element's atoms, and its marks are the means around their 10% and 90% points. Its count includes its share of the bonds, so a formally empty shell has one too.", "Energies are from the Fermi level, and states are counted down to −17 eV. A shell may have gaps between its marks, so its centre is a mean and needn't be a level. Weight in a distant band can pull a mark far out, and the centre too.", "Densities of states are of both spins, and are converged to about 5%, except beside narrow peaks and in dips. Those at the Fermi level are averaged over about 0.1 eV, so beside a steep edge they take in its tail.", "The rest of the states lies in shells that aren't named, such as most elements' outer s, or in no orbital, as between the atoms. Most metals' empty p shells aren't projected on, so their neighbours' counts and shares take in part of that weight.", "These states are calculated without spin–orbit coupling, which would split Hg 5d and Pb 6p."], "values": {"filled_shells": {"Hg 5d": {"electrons_per_atom": 9.9, "centre_eV": -7.67, "lower_mark_eV": -7.8, "upper_mark_eV": -7.4}, "Pb 6s": {"electrons_per_atom": 1.8, "centre_eV": -8.87, "lower_mark_eV": -9.7, "upper_mark_eV": -4.7}, "Pb 6p": {"electrons_per_atom": 3.7, "centre_eV": -2.14, "lower_mark_eV": -5.5, "upper_mark_eV": -0.6}}, "states_at_the_fermi_level_per_eV_per_atom": 0.14, "mean_states_per_eV_per_atom_in_ranges_from_the_fermi_level": {"−1.5 to 0 eV": 0.29, "−0.3 to 0 eV": 0.14, "0 to 0.3 eV": 0.16, "0 to 1.5 eV": 0.37}, "shares_at_the_fermi_level_percent": {"Pb 6p": 71, "Pb 6s": 3, "Hg 5d": 2, "the rest": 24}, "states_at_the_fermi_level_per_eV_per_atom_of_its_element": {"Hg 5d": 0.01, "Pb 6s": 0.015, "Pb 6p": 0.4}}, "structure": {"cell": {"a": 7.365}, "sites": [["Na", "4a", 0, 0, 0], ["Na", "4c", 0.25, 0.25, 0.25], ["Hg", "4b", 0.5, 0.5, 0.5], ["Pb", "4d", 0.75, 0.75, 0.75]], "relaxed_in": "r²SCAN", "starting_structure": "a calculated one from the Materials Cloud three-dimensional crystals database, as copied in the data set Massive Atomic Diversity"}, "ground_state": {"method": "r²SCAN", "program": "our DFT code", "energy_above_hull_meV_per_atom": 18, "magnetic_order": "none"}, "notes_on_the_results": {"notes": ["Within 1.5 eV of the Fermi level the density of states, per eV and atom and averaged over about 0.1 eV, is highest (0.68) at +0.75 eV. It stays above half of that from +0.43 to +1.13 eV. Within 1.5 eV of the Fermi level it is lowest (0.14) at −0.05 eV.", "The remaining notes are on the crystal's structure and ground state.", "Spin–orbit coupling takes the ground state's density of states at the Fermi level from 0.14 to 0.11 per eV per atom."]}, "run_times": {"this_property": ["Our DFT code, r²SCAN single point with density of states (4 atoms, 8×8×8 k-mesh, 16×16×16 k-mesh for the density of states): 17 s on 4 vCPUs (AMD EPYC)."]}}